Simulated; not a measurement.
{"formula": "Sr5CaS6", "space_group": "C2/m", "property": "phonon spectrum", "method": {"name": "harmonic phonons by finite displacements in r²SCAN+rVV10", "program": "The DFT code for the forces and phonopy 4.13 for the interpolation, with our own scripts for the force constants and sums", "known_error": "In our tests of r²SCAN on insulators without moments, the highest optical frequency at Γ, without any longitudinal shift, was typically 1.3% from the measured one (91 crystals) and the entropy at 298 K 1.2% (62), with nine in ten within about 6 and 4%, but one soft polar mode was 30% too low."}, "notes": ["The force constants are from frozen waves at 6 distinct wavevectors, on a superlattice that is at least 14 Å across.", "The LO–TO splitting is from Born charges and ε∞ found by perturbation theory with r²SCAN.", "The optical frequencies at Γ are without the shift of the longitudinal modes.", "The sums over the modes are given whether or not the crystal survives to each temperature, and leave out anharmonicity and thermal expansion.", "An instability between the calculated wavevectors could be missed, as could a weak one to a uniform strain.", "The Debye temperature is that of a Debye spectrum with the same mean frequency, and can lie far from the usual one, which rests on the sound waves.", "The dispersion's lines are in the reciprocal axes of the conventional cell, and run from Γ up to the wave that doubles the primitive cell. A point with * is interpolated, which is least sure for the lowest branches, and can make a real mode imaginary. At ζ = 0 the longitudinal modes have their shift for that direction.", "Wavevectors q are in the reciprocal axes of the conventional cell. After ≡ comes the shortest equivalent one.", "The remaining notes are on the crystal's structure and ground state.", "The gap in r²SCAN+rVV10 is typically 20 to 30% too narrow, by our tests."], "structure": {"cell": {"a": 7.303, "b": 12.649, "c": 7.301, "beta": 109.48}, "sites": [["Sr", "2a", 0, 0, 0], ["Sr", "4g", 0, 0.3329, 0], ["Sr", "4h", 0, 0.1665, 0.5], ["Ca", "2d", 0, 0.5, 0.5], ["S", "4i", 0.2562, 0, 0.7451], ["S", "8j", 0.2448, 0.3371, 0.7457]], "relaxed_in": "r²SCAN+rVV10", "starting_structure": "a calculated one from the Alexandria database"}, "values": {"has_imaginary_modes": false, "highest_frequency_cm-1": 305, "optical_frequencies_at_gamma_cm-1": [108, 108, 111, 111, 114, 115, 119, 124, 129, 136, 149, 150, 168, 170, 176, 179, 183, 193, 194, 204, 205, 207, 210, 212, 219, 219, 222, 225, 229, 234, 238, 239, 258], "highest_longitudinal_frequency_at_gamma_cm-1": 305, "frequencies_at_zone_boundary_cm-1": {"q = (1, 0, 0) ≡ (0, 1, 0)": [69, 74, 87, 88, 90, 96, 111, 113, 114, 115, 122, 123, 124, 143, 150, 150, 170, 174, 181, 186, 195, 200, 203, 206, 207, 211, 213, 214, 220, 220, 233, 234, 236, 256, 273, 286], "q = (1/2, 1/2, 0)": [71, 78, 85, 90, 99, 104, 106, 112, 115, 117, 123, 126, 130, 148, 150, 151, 168, 170, 176, 188, 193, 197, 200, 207, 211, 211, 213, 215, 219, 221, 231, 240, 244, 246, 270, 282], "q = (0, 0, 1/2)": [76, 76, 82, 82, 108, 110, 112, 115, 116, 117, 118, 122, 127, 148, 150, 150, 170, 170, 175, 180, 194, 194, 205, 206, 207, 211, 217, 219, 222, 224, 230, 234, 239, 239, 284, 293], "q = (1/2, 1/2, 1/2)": [76, 82, 86, 88, 90, 94, 95, 103, 108, 116, 117, 119, 140, 144, 149, 157, 168, 176, 184, 188, 192, 196, 205, 206, 207, 209, 211, 214, 217, 220, 232, 237, 250, 255, 264, 272], "q = (1, 0, 1/2) ≡ (0, 1, 1/2)": [83, 85, 87, 92, 93, 98, 99, 99, 111, 112, 114, 128, 147, 148, 149, 162, 165, 169, 179, 189, 191, 196, 201, 207, 211, 211, 212, 214, 218, 218, 236, 244, 252, 253, 258, 263]}, "dispersion_cm-1": {"(ζ, 0, 0)": {"ζ = 0": [0, 0, 0, 108, 108, 111, 111, 114, 115, 119, 124, 129, 136, 149, 150, 170, 172, 176, 179, 185, 193, 202, 205, 206, 207, 212, 215, 219, 221, 225, 229, 234, 239, 239, 258, 304], "ζ = 1/2*": [79, 79, 86, 86, 98, 100, 105, 112, 113, 116, 120, 123, 134, 148, 150, 160, 167, 170, 176, 184, 193, 197, 201, 208, 209, 210, 212, 217, 221, 223, 230, 239, 243, 253, 258, 289], "ζ = 1": [69, 74, 87, 88, 90, 96, 111, 113, 114, 115, 122, 123, 124, 143, 150, 150, 170, 174, 181, 186, 195, 200, 203, 206, 207, 211, 213, 214, 220, 220, 233, 234, 236, 256, 273, 286]}, "(0, ζ, 0)": {"ζ = 0": [0, 0, 0, 108, 108, 111, 111, 114, 115, 119, 124, 129, 136, 149, 150, 168, 174, 176, 179, 183, 194, 204, 205, 206, 207, 210, 219, 219, 222, 225, 229, 232, 238, 239, 258, 304], "ζ = 1/2*": [36, 49, 67, 97, 99, 111, 112, 113, 113, 114, 114, 130, 131, 136, 149, 170, 175, 180, 180, 181, 198, 199, 202, 207, 209, 212, 213, 217, 217, 225, 225, 232, 242, 254, 256, 298], "ζ = 1": [69, 74, 87, 88, 90, 96, 111, 113, 114, 115, 122, 123, 124, 143, 150, 150, 170, 174, 181, 186, 195, 200, 203, 206, 207, 211, 213, 214, 220, 220, 233, 234, 236, 256, 273, 286]}, "(0, 0, ζ)": {"ζ = 0": [0, 0, 0, 108, 108, 111, 111, 114, 115, 119, 124, 129, 137, 149, 150, 168, 170, 176, 179, 193, 193, 199, 205, 205, 207, 212, 216, 219, 220, 225, 229, 234, 239, 239, 258, 304], "ζ = 1/4*": [42, 43, 62, 102, 103, 109, 109, 114, 115, 117, 124, 128, 134, 149, 150, 169, 170, 176, 178, 178, 194, 194, 204, 206, 209, 210, 213, 222, 223, 223, 227, 236, 237, 239, 271, 301], "ζ = 1/2": [76, 76, 82, 82, 108, 110, 112, 115, 116, 117, 118, 122, 127, 148, 150, 150, 170, 170, 175, 180, 194, 194, 205, 206, 207, 211, 217, 219, 222, 224, 230, 234, 239, 239, 284, 293]}}, "density_of_states": {"bin_width_cm-1": 20, "percent_of_modes": [0, 0, 1, 3, 9, 15, 7, 6, 10, 9, 19, 9, 6, 3, 2, 0]}, "mean_frequency_cm-1": 169, "mean_frequency_by_element_cm-1": {"Sr": 125, "Ca": 169, "S": 206}, "debye_temperature_of_the_mean_frequency_K": 324, "widest_gap_cm-1": 0, "zero_point_energy_meV_per_atom": 31.4, "vibrational_free_energy_meV_per_atom": {"50 K": 31, "100 K": 28, "200 K": 10, "298 K": -19, "600 K": -150, "1000 K": -384}, "vibrational_entropy_J_per_K_mol_atoms": {"50 K": 2.7, "100 K": 10.3, "200 K": 23.5, "298 K": 32.6, "600 K": 49.5, "1000 K": 62.1}, "isochoric_heat_capacity_J_per_K_mol_atoms": {"50 K": 6.4, "100 K": 15.6, "200 K": 21.9, "298 K": 23.5, "600 K": 24.6, "1000 K": 24.8}, "isochoric_specific_heat_at_298_K_J_per_g_K": 0.42, "mean_on_site_force_constant_N_per_m": {"Sr": 91, "Ca": 72, "S": 84}, "rms_displacement_along_one_axis_at_298_K_Å": {"Sr": 0.09, "Ca": 0.096, "S": 0.092}, "rms_displacement_along_one_axis_at_0_K_Å": {"Sr": 0.042, "Ca": 0.052, "S": 0.053}, "rms_displacement_by_axis_at_298_K_Å": {"Sr": {"a": 0.09, "b": 0.09, "c": 0.09}, "Ca": {"a": 0.096, "b": 0.096, "c": 0.096}, "S": {"a": 0.092, "b": 0.092, "c": 0.092}}}, "ground_state": {"method": "r²SCAN+rVV10", "program": "dft", "energy_above_hull_meV_per_atom": 10, "magnetic_order": "none"}, "notes_on_the_results": {"notes": ["The zone's boundary is listed only where a wave doubles the cell. The softest mode there has 80% of its kinetic energy on Sr and 20% on S. Sr moves furthest.", "The spectrum has no gap wider than 6 cm⁻¹."]}, "run_times": {"this_property": ["r²SCAN+rVV10 single point (12 atoms, 4×4×4 k-mesh): 22 s on 4 vCPUs (AMD EPYC).", "r²SCAN+rVV10 single point, 98 runs: from 6 s (12 atoms, 4×4×4 k-mesh) to 28 s (24 atoms, 32 k-points) on 16 vCPUs (AMD EPYC), summing to 24 min.", "r²SCAN DFPT permittivity and Born charges with their ground state (12 atoms, 36 k-points, further k-points of its own for the field's response): 20 s on 16 vCPUs (AMD EPYC).", "phonopy, phonon spectrum and thermal properties from given force constants (12 atoms): 3 s on 4 vCPUs (AMD EPYC).", "phonopy, phonon density of states from given force constants (12 atoms): 2 s on 4 vCPUs (AMD EPYC).", "phonopy, phonon dispersion from given force constants (12 atoms): 2 s on 4 vCPUs (AMD EPYC).", "Together these used 6.5 vCPU-hours."]}}